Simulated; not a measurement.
{"material": "amorphous Mg₃₅Si₃₀B₂₇Al₈ oxynitride with 20% N", "nominal_atomic_percent": {"Al": 3.42, "B": 11.53, "Mg": 14.95, "N": 11.46, "O": 45.83, "Si": 12.82}, "how_its_cells_were_made": "The learned potential PET-MAD-S 1.6 cooled 6 melts of about 101 atoms (starting temperature 3400 to 4100 K) at 94 to 110 K/ps, with its pressure corrected to DFT's, to 45% of their starting temperature, and then to 300 K in a few ps. VASP, in r²SCAN+rVV10 without spin, then relaxed each glass's atoms and volume at 0 K. Springs kept the hot anions from pairing. So fast a quench leaves more disorder than a real glass has, and the composition may really crystallise or unmix.", "caution": "Some of these results are doubtful; see the notes after them.", "cell": "Number 5 of 6. One cell's values scatter about the glass's.", "atoms_in_the_cell": {"Al": 3, "B": 12, "Mg": 15, "N": 11, "O": 47, "Si": 13}, "structure": {"method": "A learned potential's quench, last relaxed in r²SCAN+rVV10 by our DFT code.", "cubic_cell_side_angstrom": 10.459, "positions_angstrom": {"Al": [[9.36, 7.06, 1.48], [9.03, 10.27, 1.45], [6.5, 4.4, 3.76]], "B": [[9.58, 4.86, 5.9], [8.43, 8.58, 3.53], [4.91, 9.68, 1.22], [1.59, 6.85, 1.97], [1.21, 8.52, 5.28], [1.95, 5.28, 7.7], [1.76, 2.8, 2.23], [3.34, 7.34, 8.43], [0.84, 0.6, 1.91], [4.01, 3.54, 4.66], [1.04, 1.98, 8.26], [7.05, 1.05, 8.0]], "Mg": [[2.38, 5.1, 0.27], [4.0, 8.56, 6.11], [8.57, 2.59, 6.73], [3.67, 1.82, 1.04], [8.96, 9.21, 8.99], [4.43, 5.14, 6.39], [9.65, 2.55, 3.52], [7.28, 9.74, 6.35], [2.35, 8.84, 0.7], [3.29, 6.66, 3.86], [1.6, 3.83, 4.95], [4.95, 1.49, 5.79], [4.84, 9.9, 8.98], [6.43, 2.25, 0.19], [5.31, 4.36, 9.04]], "N": [[0.69, 6.8, 0.84], [1.09, 5.39, 8.88], [8.49, 8.53, 0.7], [2.44, 7.75, 9.41], [7.08, 8.48, 4.2], [9.14, 4.51, 7.09], [9.26, 7.44, 3.28], [10.28, 2.7, 8.68], [6.63, 4.3, 0.16], [10.08, 4.96, 4.69], [4.56, 8.06, 8.05]], "O": [[6.89, 1.5, 6.71], [9.07, 5.08, 9.57], [9.42, 0.41, 10.08], [1.69, 4.34, 6.81], [2.5, 8.22, 5.01], [6.92, 7.73, 6.61], [0.79, 9.84, 5.37], [4.28, 5.29, 0.02], [6.17, 6.9, 1.04], [5.04, 9.52, 2.58], [5.38, 2.15, 1.96], [0.97, 0.97, 7.36], [7.66, 1.98, 8.9], [2.24, 2.27, 8.86], [1.25, 6.36, 3.24], [10.19, 7.82, 8.82], [6.52, 0.78, 3.95], [5.85, 9.3, 0.29], [4.91, 6.98, 5.13], [5.18, 9.88, 5.36], [3.34, 2.4, 4.85], [8.87, 2.96, 0.49], [10.09, 1.19, 2.14], [5.4, 3.56, 4.9], [4.13, 0.76, 7.59], [5.84, 5.65, 7.71], [7.48, 0.94, 1.43], [7.6, 3.03, 3.27], [9.79, 1.71, 5.43], [0.98, 3.25, 3.2], [3.81, 10.22, 0.62], [7.18, 5.69, 4.73], [2.49, 3.5, 1.33], [9.11, 10.16, 7.02], [7.06, 7.64, 9.14], [3.06, 6.16, 7.58], [8.74, 9.81, 3.15], [4.68, 2.13, 9.76], [1.99, 1.38, 2.06], [4.33, 3.43, 7.57], [0.83, 9.8, 1.43], [8.64, 5.44, 1.61], [5.4, 5.03, 2.57], [2.88, 7.29, 1.92], [3.36, 4.77, 4.62], [6.76, 10.25, 8.35], [0.31, 7.49, 5.46]], "Si": [[6.76, 1.72, 2.66], [9.17, 1.94, 9.73], [10.36, 0.39, 6.24], [5.58, 5.37, 1.01], [6.54, 7.1, 5.08], [10.33, 6.56, 4.17], [6.05, 7.21, 7.94], [10.1, 4.47, 8.5], [5.93, 9.72, 3.92], [6.96, 8.06, 0.27], [0.88, 7.06, 9.54], [8.28, 4.5, 0.39], [3.8, 2.13, 8.36]]}}, "density": {"method": "The volume that VASP's r²SCAN+rVV10 gave after the learned potential's quench.", "known_error": "It was 4% from the measured density (root mean square) in 45 oxide glasses and dense films.", "g_per_cm3": 2.68}, "thermal_conductivity": {"method": "Calculated by the harmonic theory of Allen and Feldman, in r²SCAN+rVV10 without spin, by our plane-wave PAW DFT code. That relaxed the cell's atoms again at its volume, to 0.003 eV/Å, and found its force constants by perturbation theory, at 500 eV and Γ. They were interpolated to 4×4×4 wavevectors, with the long-ranged forces of the Born charges. A mode's diffusivity sums its couplings to the others by the heat flux, and we gave that sum's delta function a Gaussian's standard deviation of 1.5 meV, which is four spacings of the lower half of the modes. The modes have Bose–Einstein statistics, and the structure is frozen at every temperature. Anharmonicity, the long free paths of sound waves, any electrons' heat and a film's interfaces are left out.", "known_error": "It usually reads low, and it failed its check on films. For about 55 bulk oxide glasses at room temperature, it gave a median 0.8 of the measured value, and 0.65 to 1.1 for eight in ten. About a quarter of those were measured as diffusivities, which we multiplied by our own heat capacities. For 19 oxide and nitride films the median was 0.8 too, but that range was 0.5 to 1.6, and it predicted the changes between one laboratory's films no better than assuming none. In–Zn and In–Ga–Zn oxides read 0.45 to 0.75, and no oxide of Hf or Zr could be checked. Other temperatures are nearly unchecked, and the cold values can be much lower still, as Si₃N₄'s was at 100 K.", "at_300_k_w_per_m_k": 0.976, "along_x_y_and_z_at_300_k_w_per_m_k": [0.905, 1.03, 0.993], "by_temperature_w_per_m_k": {"100 K": 0.467, "150 K": 0.672, "200 K": 0.812, "250 K": 0.908, "300 K": 0.976, "400 K": 1.07, "500 K": 1.12, "600 K": 1.15}}, "dielectric_response": {"method": "Perturbation theory in r²SCAN+rVV10 by our DFT code, on a shifted 2×2×2 mesh, with the ions' part from the harmonic modes at Γ. One soft mode can dominate that part in a cell.", "known_error": "These weren't themselves checked against measurements. In 356 oxide cells both constants were a median 2% above those of a method in VASP, whose static constant erred by about 25% against measured oxides. That one was 1.6 to 1.8 times too high for five of nine films with much La or Zr, and only 0.4 to 0.6 of the four highest measured constants, those of Nb₂O₅, SrTa₂O₆, LaLuO₃ and a bismuth borate.", "electronic_dielectric_constant": 2.76, "static_dielectric_constant": 7.32, "mean_born_charges_e": {"Al": 2.8, "B": 2.0, "Mg": 2.07, "N": -2.06, "O": -1.73, "Si": 3.11}}, "notes_on_the_results": {"caution": ["In this cell, as last relaxed in r²SCAN+rVV10 by our DFT code, boron has only two neighbours within 2 Å at 1 of 12 sites. The learned potential's fast quench often leaves such atoms, which a real glass needn't have. In r²SCAN+rVV10, cells with them typically have a harmonic mode at 1,800 to 2,100 cm⁻¹, which cells without them lack."]}, "run_times": ["r²SCAN+rVV10 relaxation, perturbation theory with a field and Allen–Feldman sums in our DFT code (101 atoms): 354 s on 16 vCPUs (AMD EPYC)."]}